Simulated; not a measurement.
{"title": "Selective deposition: binding and first reactions of iPrOH [isopropanol] on bare Ru(0001)", "notation": "A star marks what is bound to the surface.", "series": [{"series": "Selective deposition: iPrOH [isopropanol] on each surface", "what_changes": "the surface"}, {"series": "Selective deposition: each inhibitor on bare Ru(0001)", "what_changes": "the inhibitor"}], "method": {"slab": "The slab was cut from the bulk crystal, with 4 atomic layers. The lowest 2 are held at the bulk's places. For this record DFT relaxed all but the 32 held atoms of the slab's 64 (Ru₆₄), in a periodic cell of 10.79 by 10.79 Å at 120° (1.01 nm²) that is 25 Å high.", "dft": "Plane-wave PAW DFT, with a cutoff of 540 eV (around which the plane waves fade out), a 3×3 mesh of k-points shifted from Γ by 0.5 and 0.5 of a step, Gaussian smearing of 0.2 eV and a dipole correction. Each gas is one molecule in a box, at the same cutoff. Structures were converged on r²SCAN+rVV10's own forces, to 0.03 eV/Å unless a doubt says otherwise, by our optimiser, in which a learned potential only chooses the next point. Each energy is then a single point with a search for lower electronic states, magnetic ones included. The values in optB88-vdW, rev-vdW-DF2 and RPBE are such single points on r²SCAN+rVV10's structures, and not those methods' own minima or saddles. RPBE has no dispersion term, so can put a state that dispersion binds, as it does a large adsorbed molecule, far too high.", "search_for_poses": "Poses of the whole molecule were proposed by the learned potential PET-MAD-S 1.6.0 and another learned potential, from 240 starts and by brief heating. DFT relaxed 6 of the lowest. The bound state is the lowest that stayed whole, of those and of the reactions' own starts, and a lower one may exist.", "search_for_reactions": "The sorts of reaction were chosen by rule, from the molecule's groups and the face's sites. Each was searched with the potential PET-MAD (PET-MAD-S 1.6, learned from r²SCAN without spin), with D3(BJ) added, from many docked starts at a few sites of each kind and from the lowest poses, by climbing from half-made bonds and by driving them. DFT followed the likeliest paths of the likeliest sorts, going by their tops and by how firmly their products are held. A product is its own path's, and a lower one may lie at another site. A saddle has a negative curvature in DFT, and was followed down on both sides. No barrier was searched for between the gas, the bound state and a path's own start. A lower path, or another reaction altogether, may exist.", "warnings": "The optimiser's points go through the program's interface for dynamics, which can warn of a trajectory's energy whenever the search jumps to an unrelated structure. A real change of electronic state at a given structure shows against its single point, and is then listed as a doubt.", "states": "All of these are r²SCAN+rVV10's, unless a key names another method. An atom's number is its place in the cell, and a bonded neighbour is any atom within about 1.3 times the sum of the covalent radii, which at a saddle can be a mere contact. Energies count from the surface before the step, with any arriving gas far away. An imaginary wavenumber is from DFT's curvature along a direction that the optimiser's model gave, so its size is a lower limit. Where a molecule has no bound empty level, its LUMO is a state of its box. A d band's centre is taken from 10 eV below the Fermi level to 5 eV above. The dipole is the whole cell's, and is positive where its positive end is on top. Lists of vibrations hold the other atoms still, and so can give a smaller imaginary one. Positions are those of the molecule and the atoms that hold it, with the vacuum along +z."}, "known_errors": ["This method's transition states missed our check against measurements: r²SCAN+rVV10 put 18 of 19, mostly of small molecules on silicon and metals, lower against the gas than experiments do, and was off by 0.38 eV on average (76% of their mean size, or 3.7 decades in a rate at 250 °C), and rev-vdW-DF2 by 0.30 eV (59%). A second check judged r²SCAN+rVV10's mean errors by pass marks that we fixed beforehand. Its measurements are mostly of small molecules, and its desorptions mostly of weakly bound ones, near 200 K. The 55 free-energy barriers to desorption from metals were 22% off, mostly too high, which passes, but is no better than guessing one value for all (rev-vdW-DF2 was 30% off, mostly too low, and misses). Without Au and Ag r²SCAN+rVV10's error is 32%, which would miss. The 31 on bare oxides and graphite were 18% off, which passes (rev-vdW-DF2 was 29% off, and misses). The 20 prefactors of desorption were 1.5 decades off, mostly too high, which only just passes, but is no better than guessing one value for all. The 16 free-energy barriers to a first reaction on metals were 26% off, mostly too low, which misses (rev-vdW-DF2 was 26% off, mostly too low, and misses). The 14 free-energy barriers to a layer's decomposition on metals were 51% off, mostly too high, which misses, and is no better than guessing one value for all (rev-vdW-DF2 was 50% off, and misses). The worst was four times too high, in a perfect layer that left its fragments no free site, and 3 more layers gave no value. The 10 chances that a precursor reacts at a collision were 4.2 decades off, too high in 8, which misses, and is no better than guessing one value for all (rev-vdW-DF2 was 4.0 decades off, too high in 8, and misses). About half of those references are our estimates from the dose that saturates a face, whereas the calculation is for its best site. The 12 chances that H₂ or CH₄ reacts at a collision with a metal were 1.6 decades off, too high in 12, which passes (rev-vdW-DF2 was 1.0 decades off, too high in 10, and passes). The 43 full layers' densities were 27% off, which misses. On metals the outcome was right for 42 of 43 molecules that react on heating, and 18 of 27 that leave whole, which misses. Another 5 of its slowest cases hadn't ended. No rate was checked for a precursor of Mo, Ru or Hf, on a native oxide, or for any precursor on a layer.", "In r²SCAN+rVV10, 39 bound states moved by 0.02 eV on average (1% of the binding), and by 0.2 eV at most. The tops of 34 fastest reactions moved by 0.11 eV (11% of the barrier): four were lower by 0.1 to 0.5 eV, and three were higher, the worst by 0.8 and 1.2 eV. Once a slower reaction's top fell by 0.5 eV, which made it the fastest. Both searches share their potentials and their rules for sites, so they can miss the same path.", "Outside the rates, energies are electronic ones, extrapolated to no smearing, with no zero-point, thermal or entropy terms and no spin–orbit coupling. They hold for this slab and coverage, and the slab's size wasn't varied for this case.", "The face is one ideal slab, without steps, defects or impurities other than any that its description names, and it carries one such molecule in each cell.", "These are calculated steps on ideal slabs, and no forecast of whether or where a film grows, even where the methods agree. A rule that we built on such steps called 22 of 50 published cases of selective deposition rightly (44%), where always saying “no selectivity” gets 25."], "binding": {"value": {"quantity": "adsorption energy, which is negative where it binds. With its sign turned it's the barrier to desorption, if none lies in the way of adsorption", "eV": {"r²SCAN+rVV10": -1.09, "optB88-vdW": -0.94, "rev-vdW-DF2": -0.89, "RPBE": 0.03}, "agreement": "The slab's 3 methods with dispersion agree on the sign, and span 0.20 eV, or 18% of r²SCAN+rVV10's value."}, "relaxed_poses_above_the_lowest_in_r²SCAN+rVV10_eV": "0.00, 0.00, 0.00, 0.00, 0.00, 0.03. These are the relaxations' own energies, before any search for a lower magnetic state.", "held_by": "1 bond between its O and the face's Ru", "shortest_distances_Å": {"its O to the face's Ru": 2.24}, "states": {"the surface alone": {"bonded_neighbours_Å": {"Ru63": "9 Ru at 2.57 to 2.70", "Ru64": "9 Ru at 2.57 to 2.70"}, "bader_charges_e": {"Ru63": -0.06, "Ru64": -0.06}, "work_function_eV": 5.15, "d_band_centres_from_the_fermi_level_eV": {"Ru63": -1.65, "Ru64": -1.65}, "dipole_e_Å": 0.02}, "the free molecule": {"bonded_neighbours_Å": {"O68": "H76 0.96, C66 1.43", "H72": "C66 1.10"}, "bader_charges_e": {"O68": -1.11, "H72": -0.03}, "homo_lumo_gap_eV": {"r²SCAN+rVV10": 6.31}}, "the bound molecule": {"bonded_neighbours_Å": {"Ru63": "O68 2.24, 9 Ru at 2.60 to 2.73", "Ru64": "9 Ru at 2.55 to 2.73", "O68": "H76 0.97, C66 1.46, Ru63 2.24", "H72": "C66 1.11"}, "bader_charges_e": {"Ru63": 0.12, "Ru64": -0.06, "O68": -1.11, "H72": -0.02, "sum over the atoms from the gas": 0.02}, "work_function_eV": 4.12, "dipole_e_Å": 0.59}}, "vibrations": {"method": "r²SCAN+rVV10, harmonic, with imaginary wavenumbers written as negative", "moving_atoms": "C3H8O", "zero_point_energy_less_the_reactants_eV": -0.0, "wavenumbers_per_cm": [3638, 3115, 3108, 3087, 3059, 3012, 2934, 2782, 1487, 1484, 1462, 1442, 1402, 1390, 1364, 1327, 1245, 1181, 1109, 1093, 946, 929, 902, 802, 517, 489, 403, 372, 276, 218, 193, 128, 91, 59, 39, 26]}, "positions_Å": "Ru63 1.34 -3.88 12.34; Ru64 -0.02 -1.54 12.30; C65 2.15 -2.00 15.69; C66 0.87 -2.68 15.31; C67 -0.02 -3.05 16.48; O68 1.23 -3.90 14.58; H69 2.73 -2.60 16.38; H70 2.78 -1.82 14.80; H71 1.94 -1.02 16.13; H72 0.29 -2.04 14.61; H73 -0.93 -3.54 16.13; H74 0.51 -3.72 17.16; H75 -0.31 -2.15 17.02; H76 0.51 -4.54 14.68"}, "reactions": [{"sort": "scission of its O–H bond", "equation": "iPrOH → OiPr* + H*, by O–H scission", "reacting_bonds": {"where_the_path's_search_began": "with the molecule's H brought to a Ru atom bonded to nine Ru, and its O to a Ru atom bonded to nine Ru", "bonds_to_break": ["O68–H76"], "pairs_that_the_search_drew_together": ["H76–Ru52", "O68–Ru49"]}, "outcome": "One saddle was found on the path.", "values": [{"quantity": "barrier, from the bound molecule to the highest saddle", "eV": {"r²SCAN+rVV10": 0.75, "optB88-vdW": 0.76, "rev-vdW-DF2": 0.7, "RPBE": 0.88}, "agreement": "The slab's 3 methods with dispersion span 0.06 eV, or 8% of r²SCAN+rVV10's value."}, {"quantity": "energy of the highest saddle, from the reactants apart", "eV": {"r²SCAN+rVV10": -0.34, "optB88-vdW": -0.18, "rev-vdW-DF2": -0.19, "RPBE": 0.91}, "agreement": "The slab's 3 methods with dispersion agree on the sign, and span 0.16 eV, or 47% of r²SCAN+rVV10's value. RPBE, without dispersion, has the opposite sign to r²SCAN+rVV10."}, {"quantity": "reaction energy with all the products on the surface, from the reactants apart", "eV": {"r²SCAN+rVV10": -1.96, "optB88-vdW": -1.68, "rev-vdW-DF2": -1.66, "RPBE": -0.47}, "agreement": "The slab's 3 methods with dispersion agree on the sign, and span 0.30 eV, or 15% of r²SCAN+rVV10's value. RPBE, without dispersion, has the same sign as r²SCAN+rVV10."}], "states": [{"state": "the path's start", "is": "a minimum", "energy_eV": -1.09, "lengths_Å": {"O68–H76": 0.97, "H76–Ru52": 3.15, "O68–Ru49": 2.24}, "bonded_neighbours_Å": {"Ru49": "O68 2.24, 9 Ru at 2.60 to 2.73", "Ru52": "9 Ru at 2.55 to 2.73", "O68": "H76 0.97, C66 1.46, Ru49 2.24", "H76": "O68 0.97"}, "bader_charges_e": {"Ru49": 0.12, "Ru52": -0.09, "O68": -1.11, "H76": 0.58, "sum over the atoms from the gas": 0.02}, "work_function_eV": 4.12, "dipole_e_Å": 0.59}, {"state": "the saddle", "is": "a saddle", "energy_eV": -0.34, "lengths_Å": {"O68–H76": 1.42, "H76–Ru52": 1.93, "O68–Ru49": 2.11}, "imaginary_wavenumber_per_cm": 1209, "bonded_neighbours_Å": {"Ru49": "O68 2.11, 9 Ru at 2.58 to 2.73", "Ru52": "H76 1.93, 9 Ru at 2.56 to 2.75", "O68": "C66 1.40, Ru49 2.11", "H76": "Ru52 1.93"}, "bader_charges_e": {"Ru49": 0.22, "Ru52": -0.06, "O68": -1.03, "H76": 0.1, "sum over the atoms from the gas": -0.34}, "work_function_eV": 4.55, "dipole_e_Å": 0.35}, {"state": "the path's end", "is": "a minimum", "energy_eV": -1.96, "lengths_Å": {"O68–H76": 3.16, "H76–Ru52": 1.92, "O68–Ru49": 2.14}, "bonded_neighbours_Å": {"Ru49": "H76 1.86, O68 2.14, 9 Ru at 2.61 to 2.75", "Ru52": "H76 1.92, 9 Ru at 2.58 to 2.73", "O68": "C66 1.46, Ru61 2.13, Ru50 2.13, Ru49 2.14", "H76": "Ru49 1.86, Ru52 1.92, Ru53 1.92"}, "bader_charges_e": {"Ru49": 0.22, "Ru52": 0.02, "O68": -1.07, "H76": -0.29, "sum over the atoms from the gas": -0.78}, "work_function_eV": 4.33, "dipole_e_Å": 0.47, "other_bonds_since_the_reactants": "Ru49–H76, Ru50–O68, Ru53–H76 and Ru61–O68 formed"}], "vibrations_at_its_top": {"method": "r²SCAN+rVV10, harmonic, with imaginary wavenumbers written as negative", "moving_atoms": "C3H8O", "zero_point_energy_less_the_reactants_eV": -0.26, "wavenumbers_per_cm": [3110, 3105, 3097, 3049, 3016, 2864, 2348, 1479, 1470, 1453, 1416, 1387, 1369, 1305, 1246, 1167, 1125, 1095, 949, 932, 914, 894, 828, 598, 547, 442, 394, 291, 229, 213, 184, 144, 100, 56, 43, -1211]}, "positions_Å": {"the saddle": "Ru49 1.32 0.79 12.32; Ru52 2.74 -1.55 12.32; C65 -0.62 0.36 15.47; C66 0.63 -0.37 15.03; C67 1.34 -1.11 16.15; O68 1.52 0.52 14.41; H69 -0.36 1.12 16.21; H70 -1.09 0.89 14.62; H71 -1.36 -0.32 15.89; H72 0.30 -1.18 14.29; H73 2.19 -1.67 15.75; H74 1.72 -0.39 16.88; H75 0.66 -1.81 16.64; H76 2.50 -0.17 13.65", "the path's end": "Ru49 1.34 0.78 12.36; Ru50 0.00 3.13 12.33; Ru52 2.70 -1.58 12.32; Ru53 4.06 0.79 12.32; Ru61 -1.36 0.77 12.33; C65 -1.36 2.17 15.71; C66 -0.04 1.59 15.25; C67 1.16 2.36 15.72; O68 -0.04 1.58 13.79; H69 -1.45 3.20 15.37; H70 -2.20 1.59 15.32; H71 -1.41 2.15 16.81; H72 0.04 0.53 15.53; H73 2.08 1.94 15.31; H74 1.09 3.41 15.40; H75 1.23 2.34 16.81; H76 2.67 0.01 13.39"}}, {"sort": "scission of one of its C–H bonds", "equation": "iPrOH → C₃H₇O* + H*, by C–H scission", "reacting_bonds": {"where_the_path's_search_began": "at a C bonded to one C and three H, over one Ru atom", "bonds_to_break": ["C65–H70"], "pairs_that_the_search_drew_together": ["H70–Ru61", "C65–Ru61"]}, "outcome": "One saddle was found on the path. The product has a lower form, which a learned potential found and DFT relaxed, and the way to it wasn't calculated. The reaction energy is that form's.", "values": [{"quantity": "barrier, from the bound molecule to the highest saddle", "eV": {"r²SCAN+rVV10": 0.6, "optB88-vdW": 0.74, "rev-vdW-DF2": 0.63, "RPBE": 0.89}, "agreement": "The slab's 3 methods with dispersion span 0.14 eV, or 23% of r²SCAN+rVV10's value."}, {"quantity": "energy of the highest saddle, from the reactants apart", "eV": {"r²SCAN+rVV10": -0.49, "optB88-vdW": -0.2, "rev-vdW-DF2": -0.27, "RPBE": 0.92}, "agreement": "The slab's 3 methods with dispersion agree on the sign, and span 0.29 eV, or 59% of r²SCAN+rVV10's value. RPBE, without dispersion, has the opposite sign to r²SCAN+rVV10."}, {"quantity": "reaction energy with all the products on the surface, from the reactants apart", "eV": {"r²SCAN+rVV10": -1.42, "optB88-vdW": -1.0, "rev-vdW-DF2": -1.11, "RPBE": 0.17}, "agreement": "The slab's 3 methods with dispersion agree on the sign, and span 0.42 eV, or 30% of r²SCAN+rVV10's value. RPBE, without dispersion, has the opposite sign to r²SCAN+rVV10."}], "states": [{"state": "the saddle", "is": "a saddle", "energy_eV": -0.49, "lengths_Å": {"C65–H70": 1.53, "H70–Ru61": 1.69, "C65–Ru61": 2.29}, "imaginary_wavenumber_per_cm": 998, "bonded_neighbours_Å": {"Ru61": "H70 1.69, C65 2.29, 9 Ru at 2.64 to 2.75", "C65": "H71 1.09, H69 1.09, C66 1.51, Ru61 2.29", "H70": "Ru61 1.69"}, "bader_charges_e": {"Ru61": 0.07, "C65": -0.16, "H70": -0.03, "sum over the atoms from the gas": -0.14}, "work_function_eV": 4.05, "dipole_e_Å": 0.63, "other_bonds_since_the_reactants": "Ru49–O68 formed"}, {"state": "the settled product", "bonded_neighbours_Å": {"Ru61": "C65 2.17, 9 Ru at 2.59 to 2.75", "C65": "H71 1.10, H69 1.16, C66 1.52, Ru61 2.17, Ru50 2.40", "H70": "Ru63 1.89, Ru51 1.90, Ru62 1.90"}, "bader_charges_e": {"Ru61": 0.1, "C65": -0.28, "H70": -0.3}, "work_function_eV": 4.11, "dipole_e_Å": 0.59}]}], "rates": {"about": "Rates are by transition-state theory, from each named method's energies on r²SCAN+rVV10's structures, with a value for each temperature. The spread is the range of the methods' logarithms. rev-vdW-DF2 and optB88-vdW are close kin, so their agreement shows little. Gases are ideal, with their translation, rigid rotation, symmetry number and spin. Calculated vibrations are r²SCAN+rVV10's harmonic ones, of the whole molecule and of the surface's light atoms that it engages. A small imaginary one counts as real, and any under 50 cm⁻¹ is raised to that. Estimated vibrations come from a rule of ours, which turns a gas's rigid motions into soft vibrations and is fitted to calculated ones, so their prefactors are only typical ones. On 919 calculated states, most of them outside that fit, it misses the free energy's thermal part by 12% on average (about 13-fold in a rate at 280 °C), and by far more with bulky ligands, so it's shifted to match a like calculated state where there is one. Every site is taken to cover 0.2 nm², to match the calculated one, to ignore its neighbours and to trap each molecule that strikes it while it's empty. Desorption follows from that by detailed balance. “At once” marks a constant over kT/h, about 10¹³ s⁻¹, where this theory fails and no spread is given. A reaction's rate is how fast an unreacted site is converted for good, if that were its only reaction. A product can fall back until its by-product leaves, or until a further step uses it up, which is assumed to take a second. Only the time that a site spends unreacted is counted, so a rate can exceed that step's. An H atom that splits off an arriving molecule on a metal is assumed not to return. The rate includes the wait for a molecule, so it can't exceed the collisions, and methods that all reach that limit may still differ on the barrier. Tunnelling, other conformers and a weakly bound molecule's free gliding are left out, so the spread isn't the whole error. These are single steps on an ideal face, and not rates of growth.", "celsius": [150, 250, 350, 450], "gas_pressure_Pa": 10, "log10_collisions_with_a_site_per_second": [4.5, 4.5, 4.4, 4.4], "the_whole_molecule": {"vibrations": "calculated", "entropy_of_adsorption_J_per_mol_K_at_250_C_and_1_bar": -160, "desorption": {"log10_prefactor_per_second_at_250_C": 16.6, "arrhenius_activation_energy_eV_at_250_C": {"r²SCAN+rVV10": 1.02, "rev-vdW-DF2": 0.82, "optB88-vdW": 0.86}, "log10_rate_constant_per_second": {"r²SCAN+rVV10": [4.5, 6.8, 8.4, 9.5], "rev-vdW-DF2": [6.9, 8.8, 10.0, 10.9], "optB88-vdW": [6.3, 8.3, 9.6, 10.6], "spread": [2.4, 2.0, 1.6, 1.4]}}, "log10_share_of_sites_taken_if_it_did_not_react": {"r²SCAN+rVV10": [-0.3, -2.3, -3.9, -5.1], "rev-vdW-DF2": [-2.4, -4.3, -5.6, -6.5], "optB88-vdW": [-1.8, -3.8, -5.2, -6.1], "spread": [2.1, 2.0, 1.7, 1.4]}}, "reactions": [{"equation": "iPrOH → OiPr* + H*, by O–H scission", "note": "By r²SCAN+rVV10 at 350 °C its H could return within a second, so its rate holds only if that H is carried off.", "vibrations": "calculated and estimated", "over_its_transition_state_from_the_bound_molecule": {"log10_prefactor_per_second_at_250_C": 12.7, "arrhenius_activation_energy_eV_at_250_C": {"r²SCAN+rVV10": 0.52, "rev-vdW-DF2": 0.47, "optB88-vdW": 0.53}, "log10_rate_constant_per_second": {"r²SCAN+rVV10": [6.5, 7.7, 8.5, 9.1], "rev-vdW-DF2": [7.1, 8.2, 8.9, 9.4], "optB88-vdW": [6.4, 7.6, 8.4, 9.0], "spread": [0.7, 0.6, 0.5, 0.4]}}, "log10_reverse_rate_constant_per_second": {"r²SCAN+rVV10": [-4.3, -0.8, 1.6, 3.4], "rev-vdW-DF2": [-2.6, 0.6, 2.8, 4.4], "optB88-vdW": [-2.9, 0.4, 2.6, 4.2], "spread": [1.7, 1.4, 1.2, 1.0]}, "log10_chance_that_a_colliding_molecule_reacts_before_it_leaves": {"r²SCAN+rVV10": [0.0, -0.1, -0.2, -0.5], "rev-vdW-DF2": [-0.2, -0.7, -1.1, -1.5], "optB88-vdW": [-0.3, -0.8, -1.2, -1.5], "spread": [0.3, 0.7, 1.0, 1.0]}, "log10_rate_per_site_per_second_if_it_were_the_only_reaction": {"r²SCAN+rVV10": [4.5, 4.4, 4.2, 3.9], "rev-vdW-DF2": [4.3, 3.8, 3.3, 2.9], "optB88-vdW": [4.3, 3.7, 3.2, 2.9], "spread": [0.2, 0.7, 1.0, 1.0]}}, {"equation": "iPrOH → C₃H₇O* + H*, by C–H scission", "note": "By r²SCAN+rVV10 at 150 °C its H could return within a second, so its rate holds only if that H is carried off.", "vibrations": "calculated", "over_its_transition_state_from_the_bound_molecule": {"log10_prefactor_per_second_at_250_C": 12.1, "arrhenius_activation_energy_eV_at_250_C": {"r²SCAN+rVV10": 0.47, "rev-vdW-DF2": 0.49, "optB88-vdW": 0.61}, "log10_rate_constant_per_second": {"r²SCAN+rVV10": [6.5, 7.6, 8.3, 8.9], "rev-vdW-DF2": [6.3, 7.4, 8.1, 8.7], "optB88-vdW": [4.9, 6.2, 7.2, 7.9], "spread": [1.6, 1.4, 1.1, 1.0]}}, "log10_reverse_rate_constant_per_second": {"r²SCAN+rVV10": [2.2, 4.4, 5.8, 6.9], "rev-vdW-DF2": [3.2, 5.2, 6.5, 7.5], "optB88-vdW": [3.6, 5.5, 6.8, 7.8], "spread": [1.4, 1.1, 1.0, 0.9]}, "log10_chance_that_a_colliding_molecule_reacts_before_it_leaves": {"r²SCAN+rVV10": [0.0, -0.1, -0.3, -0.7], "rev-vdW-DF2": [-0.7, -1.4, -1.9, -2.2], "optB88-vdW": [-1.4, -2.1, -2.4, -2.7], "spread": [1.4, 2.0, 2.1, 2.0]}, "log10_rate_per_site_per_second_if_it_were_the_only_reaction": {"r²SCAN+rVV10": [4.5, 4.4, 4.1, 3.7], "rev-vdW-DF2": [3.8, 3.1, 2.5, 2.2], "optB88-vdW": [3.1, 2.4, 2.0, 1.7], "spread": [1.4, 2.0, 2.1, 2.0]}}]}, "run_times": ["placing of the adsorbate's starts, by geometry alone: 4 s on 4 vCPUs (Intel Xeon).", "relaxations with a learned potential, and not DFT, 2 runs (76 atoms): 1 to 18 s each on one shared H100.", "anneals by molecular dynamics, and relaxations with a learned potential, and not DFT, 3 runs (76 atoms): 39 to 69 s each on one shared H100.", "search for poses with the learned potential PET-MAD-S 1.6.0 and D3 (76 atoms): 722 s on 16 vCPUs (Intel Xeon).", "r²SCAN+rVV10 relaxation, with the learned potential PET-MAD choosing the steps, 9 runs (64 to 76 atoms): 88 to 612 s each on 16 vCPUs (AMD EPYC, Intel Xeon).", "r²SCAN+rVV10 single point, with a search for lower electronic states, 10 runs (64 to 76 atoms): 602 to 1,272 s each on 16 vCPUs (AMD EPYC, Intel Xeon).", "r²SCAN+rVV10 relaxation of a molecule in the DFT code, with the learned potential PET-MAD choosing the steps (12 atoms): 23 s on 8 vCPUs (AMD EPYC).", "r²SCAN+rVV10 single point of a molecule in the DFT code, with a search for lower electronic states (12 atoms): 27 s on 8 vCPUs (AMD EPYC).", "search for the step's paths with the learned potential PET-MAD and D3(BJ), 2 runs (76 atoms): 881 to 1,187 s each on 32 vCPUs (Intel Xeon).", "r²SCAN+rVV10 search for saddles and their ends in the DFT code, with the learned potential PET-MAD choosing the steps, 2 runs (76 atoms): 1,202 to 1,753 s each on 32 vCPUs (AMD EPYC).", "rev-vdW-DF2 single point, with a search for lower electronic states, 3 runs (64 to 76 atoms): 251 to 382 s each on 16 vCPUs (AMD EPYC, Intel Xeon).", "optB88-vdW single point, with a search for lower electronic states, 3 runs (64 to 76 atoms): 242 to 277 s each on 16 vCPUs (AMD EPYC).", "RPBE single point, with a search for lower electronic states, 3 runs (64 to 76 atoms): 207 to 1,711 s each on 16 vCPUs (AMD EPYC, Intel Xeon).", "rev-vdW-DF2 single point of a molecule in the DFT code, with a search for lower electronic states (12 atoms): 20 s on 8 vCPUs (AMD EPYC).", "optB88-vdW single point of a molecule in the DFT code, with a search for lower electronic states (12 atoms): 20 s on 8 vCPUs (AMD EPYC).", "RPBE single point of a molecule in the DFT code, with a search for lower electronic states (12 atoms): 10 s on 8 vCPUs (AMD EPYC).", "rev-vdW-DF2 single points on 3 structures in the DFT code, with a search for lower electronic states, 2 runs (76 atoms): 754 to 1,479 s each on 16 vCPUs (AMD EPYC).", "optB88-vdW single points on 3 structures in the DFT code, with a search for lower electronic states, 2 runs (76 atoms): 730 to 848 s each on 16 vCPUs (AMD EPYC).", "RPBE single points on 3 structures in the DFT code, with a search for lower electronic states, 2 runs (76 atoms): 740 to 995 s each on 16 vCPUs (AMD EPYC).", "r²SCAN+rVV10 force constants by finite differences in the DFT code, 13 runs (64 to 76 atoms): 211 to 3,452 s each on 16 vCPUs (AMD EPYC, Intel Xeon).", "r²SCAN+rVV10 force constants by finite differences in the DFT code (12 atoms): 275 s on 8 vCPUs (AMD EPYC)."]}